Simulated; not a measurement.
{"formula": "Sr2CrTaO6", "space_group": "Fm-3m", "property": "refractive index and optical absorption", "method": {"name": "r²SCAN+U by independent particles, moved to HSE06's gap, without excitons, local fields, phonons or spin–orbit coupling", "program": "dft", "known_error": "We have no test on magnets, and in our tests on 54 other crystals with direct gaps over 1.2 eV, it missed the refractive index measured below the gap by 3% on average."}, "notes": ["In a magnet one shift for all transitions is crude, and those within an ion's own shell, which colour many such crystals, are missing. Its magnetic order, with its orbitals, has less symmetry than the given structure, and so adds to any difference between polarisations. Domains, or warmth, would average that part out.", "The onsets share the error of HSE06's gap. In our tests on 44 magnetic insulators of 3d metals, HSE06 missed the measured gap, mostly an edge of absorption, by 0.7 eV on average, and was usually too wide.", "The remaining notes are on the crystal's structure and ground state.", "In our tests on oxides, the gap in r²SCAN with a U missed measured ones by 0.5 eV on average, and was about as often too wide as too narrow.", "r²SCAN+U can choose the wrong magnetic order, or give one to a crystal that really has none."], "caution": "Some of these results are doubtful; see the notes after them.", "structure": {"cell": {"a": 7.895}, "sites": [["Sr", "8c", 0.25, 0.25, 0.25], ["Cr", "4a", 0, 0, 0], ["Ta", "4b", 0.5, 0.5, 0.5], ["O", "24e", 0.25, 0, 0]], "relaxed_in": "r²SCAN+U (U = 1 eV on Cr)", "starting_structure": "a calculated one from the Materials Project"}, "values": {"refractive_index_at_long_wavelengths": 2.09, "electronic_permittivity": 4.35, "refractive_index_at_589_nm": 2.14, "abbe_number": 31, "onset_of_direct_absorption_at_1_per_μm_eV": 4.89, "onset_above_band_gap_eV": 1.09, "onset_of_direct_absorption_at_10_per_μm_eV": 4.98, "direct_absorption_at_589_nm_per_μm": 0, "efficiency_of_an_ideal_solar_cell_0.5_μm_thick_by_direct_absorption_percent": 0.0}, "ground_state": {"method": "r²SCAN+U", "program": "dft", "energy_above_hull_meV_per_atom": 0, "magnetic_order": "antiferromagnetic"}, "notes_on_the_results": {"notes": ["Every transition is moved up by 1.20 eV, which makes the least direct gap 4.12 eV, as in HSE06. The band gap in HSE06 is 3.80 eV, and without phonons nothing is absorbed between the two.", "The transition across r²SCAN+U's least direct gap is weak: its Kane energy 2|p|²/m is 0.03 eV, as a mean over polarisations. That is summed over the 2 transitions within about 0.03 eV of the lowest. The first transition at that point whose mean Kane energy is 1 eV or more lies 0.98 eV higher.", "Direct absorption that is under 1 per μm, but can still matter in a thick piece, begins at the least direct gap of 4.12 eV.", "The polarisations' onsets lie close together: their spread, from where one reaches 1 per μm to where all do, is 0.05 eV.", "Up to 11 eV, the mean ε₂, smoothed, has 5 peaks, of which the lowest in energy and the most prominent are 3.3 at 5.2 eV, 7.4 at 7.4 eV, 5.1 at 8.5 eV and 4.1 at 10.2 eV.", "The order of its spins splits polarisations that the given structure makes alike, so the spread of the onsets is unsure, and the birefringence may owe something to that order."]}, "run_times": {"this_property": ["HSE06 single point with band energies (20 atoms, 32 k-points, bands at 1 k-point, spin-polarised): 62 s on 16 vCPUs (AMD EPYC).", "r²SCAN+U single point with independent-particle optics, 2 runs (20 atoms, 216 k-points, spin-polarised): 20 s (1 k-point for the optics, 71 empty bands) and 5.1 min (96 empty bands) on 16 vCPUs (AMD EPYC).", "Together these used 1.7 vCPU-hours."]}}